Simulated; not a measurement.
{"formula": "BaGeAs2", "space_group": "I-42d", "property": "spin–orbit splittings at the band edges", "method": {"name": "r²SCAN with spin–orbit coupling", "program": "dft", "known_error": "In our tests on 11 semiconductors with no atom heavier than tellurium, r²SCAN's split-off energies were typically 5% under the measured ones (in Carrier and Wei, arXiv:cond-mat/0403409), while its gaps are usually too narrow, and its spin splittings have had only one test against measurement (Sakano et al., arXiv:1205.3005)."}, "notes": ["The bands, and so the gap, were made self-consistent with spin–orbit coupling, with no atom moved.", "Coordinates of k are in the reciprocal axes of the conventional cell."], "caution": "Some of these results are doubtful; see the notes after them.", "structure": {"cell": {"a": 7.458, "c": 8.034}, "sites": [["Ba", "4a", 0, 0, 0], ["Ge", "4b", 0, 0, 0.5], ["As", "8d", 0.3405, 0.25, 0.125]], "relaxed_in": "r²SCAN+rVV10", "starting_structure": "a calculated one from the Alexandria database"}, "values": {"r²SCAN_gap_without_the_coupling_eV": 0.31, "r²SCAN_gap_with_the_coupling_eV": 0.29, "valence_top_at": "near k = (0.01, 0.01, 0)", "conduction_bottom_at": "near k = (0.67, 0, 0)", "valence_spin_splitting_meV": 5, "valence_spin_splitting_coefficient_α_eV_Å": 0.2, "conduction_spin_splitting_meV": 14}, "ground_state": {"method": "r²SCAN+rVV10", "program": "dft", "energy_above_hull_meV_per_atom": 43, "magnetic_order": "none"}, "notes_on_the_results": {"notes": ["r²SCAN's gap with the coupling, 0.29 eV, is well under HSE06's with spin–orbit coupling, 0.53, which can make the spin splittings many times too large.", "Without the coupling, neither edge is a threefold level that lies clear of the other bands, so no split-off energy is given.", "Spins at the valence edge: the band's two branches lie 4.9 meV apart. The edge lies 0.012 Å⁻¹ from Γ, where time reversal makes them meet, and 1.1 meV higher than the band there. Near Γ they part by 2αk, with a linear coefficient α of 0.20 eV Å across [0 0 1] and next to nothing along it. The spins turn the opposite way to k as k goes round the point, in Dresselhaus's pattern. Their component along any one axis makes up at most 50% of their squared length, with each direction of k weighted by its splitting squared. Rashba's pattern makes up 0% of the spins' squared length, with the same weights.", "Spins at the conduction edge: the band's two branches lie 14 meV apart. The edge is a valley away from the k-points at which time reversal makes them meet, so it has no linear coefficient.", "The remaining notes are on the crystal's structure and ground state.", "In r²SCAN+rVV10, a gap as narrow as this crystal's is often half the real one, or less."]}, "run_times": {"this_property": ["r²SCAN single point, 2 runs (8 atoms): 12 s (45 k-points) and 29 s (192 k-points) on 4 vCPUs (Intel Xeon).", "r²SCAN single point with band energies, 3 runs (8 atoms, 5×5×5 k-mesh): from 21 s (bands at 10 k-points) to 33 s (bands at 59 k-points) on 4 vCPUs (Intel Xeon), summing to 77 s.", "r²SCAN+SOC single point with band energies (8 atoms, 4×4×4 k-mesh, with a search for the band edges over many further k-points): 41 s on 16 vCPUs (Intel Xeon).", "Together these used 19 vCPU-minutes."]}}